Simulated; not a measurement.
{"formula": "K2TcF6", "space_group": "P4_2/mnm", "property": "band gap", "method": {"name": "HSE06, without phonons or spin–orbit coupling", "program": "dft", "known_error": "In our one test on a magnet of a 4d or 5d metal HSE06's gap was about 2 eV wider than the measured one, and in 44 magnetic insulators of 3d metals it missed by 0.7 eV on average."}, "notes": ["The least direct gap is taken within one spin.", "HSE06's band edges were sought on its k-mesh, at points where the ground state's bands lie at or near their edges, and where its own levels pointed to a narrower gap. So a place that symmetry doesn't fix is usually taken from those bands, and is only rough.", "Excitations within a partly filled d shell can absorb light far below this gap.", "Coordinates of k are in the reciprocal axes of the conventional cell.", "The remaining notes are on the crystal's structure and ground state.", "r²SCAN can choose the wrong magnetic order, or give one to a crystal that really has none."], "caution": "The crystal's structure or ground state is in some doubt; see the notes after the results.", "values": {"band_gap_eV": 4.51, "gap_type": "between opposite spins", "valence_top_at": "Γ", "conduction_bottom_at": "Γ", "least_direct_gap_eV": 5.9, "least_direct_gap_at": "near k = (0.25, 0.25, 0.5)"}, "structure": {"cell": {"a": 5.493, "c": 11.121}, "sites": [["K", "4e", 0, 0, 0.3369], ["Tc", "2a", 0, 0, 0], ["F", "4f", 0.2503, 0.2503, 0], ["F", "8j", 0.3286, 0.3286, 0.3724]], "relaxed_in": "r²SCAN", "starting_structure": "a calculated one from the Alexandria database"}, "ground_state": {"method": "r²SCAN", "program": "dft", "energy_above_hull_meV_per_atom": 32, "band_gap_eV": 2.88, "magnetic_order": "ferromagnetic", "kind_of_order_is_decided_in_this_method": false}, "notes_on_the_results": {"notes": ["The valence top is in the majority spin, and the conduction bottom in the other.", "The remaining notes are on the crystal's structure and ground state.", "The crystal lies 32 meV per atom above another structure of this formula, a measured one (COD 4335230) in space group P-3m1.", "The magnetic order is undecided, since the lowest states are too close to rank with confidence."]}, "run_times": {"this_property": ["HSE06 single point with band energies (18 atoms, 32 k-points, bands at 1 k-point, spin-polarised): 34 s on 16 vCPUs (Intel Xeon)."]}}